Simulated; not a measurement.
{"formula": "Sc2Mg3Cu2", "space_group": "Cmmm", "property": "relaxed structure and formation energy", "method": {"name": "r²SCAN", "program": "dft", "known_error": "On alloys and other crystals with few anions or none in our tests, it missed measured formation enthalpies by 0.05 eV per atom and volumes by 1.5% on average. Its competing phases and elements may have used any of our builds. Put on one zero, their energies agreed within 0.13 meV per atom in nine of ten, but about one magnetic run in fifty ended in another state."}, "notes": ["A learned potential took the relaxation's first steps, and DFT finished it. No distortion of lower symmetry was looked for, except any that an order of spins or orbitals brings, so the crystal may be unstable against one.", "The hull is built from a list of measured and predicted phases of these elements, in the same method. Most of those were relaxed by a learned potential and then loosely by DFT, which in a few left the potential's cell as it was.", "In our tests the cohesive energies of 22 transition metals missed by 0.4 eV per atom on average, and a compound carries its elements' errors in proportion.", "The states at the Fermi level are averaged over about 0.1 eV.", "A label such as Mg1 counts that element's sites, in the structure's order.", "The formation energy is relative to hcp Sc (ferromagnetic in r²SCAN, unlike the real metal; the moments lower that metal by about 40 meV per Sc atom), hcp Mg and fcc Cu.", "Our list of phases has no other structure of this formula, so none was compared."], "caution": "Some of these results are doubtful; see the notes after them.", "values": {"formation_energy_eV_per_atom": -0.153, "energy_above_hull_meV_per_atom": 11, "cohesive_energy_eV_per_atom": 3.15, "band_gap_eV": 0.0, "states_at_fermi_level_per_eV_per_atom": 0.63, "unenhanced_sommerfeld_coefficient_mJ_per_K2_per_mol_of_atoms": 1.48, "density_g_per_cm3": 3.49, "volume_Å3_per_atom": 19.69, "magnetic_order": "none", "dimensions_of_bonding": 3, "is_polar": false, "nearest_neighbours_Å": {"Cu–Cu": 2.54, "Mg–Cu": 2.66, "Sc–Cu": 2.7, "Mg–Mg": 3.13}, "neighbours": {"Sc": "6 Cu (2 at 2.70 and 4 at 2.77 Å), 2 Sc at 3.26 Å and 5 Mg (4 at 3.29 and 1 at 3.55 Å)", "Mg1": "10 Mg (8 at 3.13 and 2 at 3.26 Å) and 2 Sc at 3.55 Å [cuboctahedron]", "Mg2": "1 Cu at 2.66 Å, 7 Mg (4 at 3.13 and 3 at 3.26 Å) and 4 Sc at 3.29 Å [cuboctahedron]", "Cu": "2 Cu at 2.54 Å, 1 Mg at 2.66 Å and 6 Sc (2 at 2.70 and 4 at 2.77 Å)"}, "lowest_mixture_of_other_formulas": [{"formula": "Sc2MgCu2", "space_group": "P4/mbm", "share_of_atoms": 0.51, "formation_energy_eV_per_atom": -0.224, "structure_is_by_analogy": true}, {"formula": "ScMg4Cu", "space_group": "Cmmm", "share_of_atoms": 0.49, "formation_energy_eV_per_atom": -0.1, "structure_is_by_analogy": true}], "energy_above_that_mixture_meV_per_atom": 11}, "structure": {"cell": {"a": 4.231, "b": 19.991, "c": 3.259}, "sites": [["Sc", "4i", 0, 0.1775, 0], ["Mg", "2a", 0, 0, 0], ["Mg", "4j", 0, 0.4186, 0.5], ["Cu", "4j", 0, 0.2853, 0.5]], "relaxed_in": "r²SCAN", "before_relaxation": {"source": "a calculated one from the Alexandria database", "space_group": "Cmmm", "cell": {"a": 4.302, "b": 19.91, "c": 3.251}, "sites": [["Sc", "4i", 0, 0.1757, 0], ["Mg", "2a", 0, 0, 0], ["Mg", "4j", 0, 0.4195, 0.5], ["Cu", "4j", 0, 0.2857, 0.5]]}}, "notes_on_the_results": {"notes": ["In a separate calculation of its elastic constants at 0 K, a strain lowered the structure's energy, so it came out mechanically unstable. These values are for it undistorted.", "The relaxed crystal is itself among the listed phases, one from Alexandria.", "No lower state came from starting with parallel or opposed spins."]}, "run_times": {"relaxation_and_ground_state": ["The learned potential PET-MAD, first guess at the structure, which DFT may not use (7 atoms): 11 s on 4 vCPUs (Intel Xeon).", "r²SCAN single point, 11 runs: from 9 s (7 atoms, 297 k-points, light settings) to 40 s (14 atoms, 120 k-points, spin-polarised, light settings) on 4 vCPUs (AMD EPYC), summing to 3.4 min.", "r²SCAN single point (14 atoms, 120 k-points, spin-polarised, light settings): 13 s on 16 vCPUs (AMD EPYC).", "r²SCAN relaxation, 2 runs (7 atoms): 11 s (288 k-points, 8 steps) and 12 s (704 k-points, 5 steps) on 16 vCPUs (AMD EPYC).", "r²SCAN single point with band energies (7 atoms, 324 k-points, bands at 276 k-points): 8 s on 16 vCPUs (AMD EPYC).", "Together these used 26 vCPU-minutes."]}}